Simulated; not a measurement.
{"formula": "NaW2O5(AsO4)", "space_group": "P2_12_12_1", "property": "effective masses", "method": {"name": "r²SCAN without spin–orbit coupling or phonons, as the bare bands' conductivity masses, averaged over each edge's carriers at 300 K", "program": "The DFT code and BoltzTraP2 26.3.1", "known_error": "We have no test on bands as narrow as its holes', whose masses depend strongly on the functional, and whose real carriers often hop as small polarons, while in our tests the electrons' masses of 12 semiconductors were 8% off HSE06's."}, "notes": ["A carrier's mass is the harmonic mean over directions.", "The distance to the next band is the least at one k-point, among the states within 0.1 eV of the edge.", "The remaining notes are on the crystal's structure and ground state.", "The gap in r²SCAN is typically 20 to 30% too narrow, by our tests."], "structure": {"cell": {"a": 4.91, "b": 8.693, "c": 16.613}, "sites": [["Na", "4a", 0.18, 0.0179, 0.3908], ["W", "4a", 0.1116, 0.1091, 0.6547], ["W", "4a", 0.1389, 0.6178, 0.4567], ["As", "4a", 0.1308, 0.2292, 0.2293], ["O", "4a", 0.0131, 0.2709, 0.1381], ["O", "4a", 0.048, 0.7514, 0.8991], ["O", "4a", 0.1048, 0.649, 0.7457], ["O", "4a", 0.1048, 0.7521, 0.1965], ["O", "4a", 0.1295, 0.4466, 0.8708], ["O", "4a", 0.1356, 0.9726, 0.0822], ["O", "4a", 0.1542, 0.2028, 0.9781], ["O", "4a", 0.2195, 0.4987, 0.0285], ["O", "4a", 0.2206, 0.0453, 0.2437]], "relaxed_in": "r²SCAN", "starting_structure": "a calculated one from the Materials Project"}, "values": {"electron_mass_mₑ": 1.6, "electron_masses_by_direction_mₑ": {"along a": 0.63, "along c": 5.3, "along b": 12}, "electron_density_of_states_mass_mₑ": 2.4, "effective_density_of_conduction_states_at_300_K_per_cm3": 9.2e+19, "conduction_bottom_at": "Γ", "distance_to_the_next_conduction_band_eV": 0.0, "hole_mass_mₑ": 4.9, "hole_masses_by_direction_mₑ": {"along a": 1.9, "along c": 16, "along b": 47}, "hole_density_of_states_mass_mₑ": 5.4, "effective_density_of_valence_states_at_300_K_per_cm3": 3.1e+20, "valence_top_at": "Γ", "distance_to_the_next_valence_band_eV": 0.0}, "ground_state": {"method": "r²SCAN", "program": "dft", "energy_above_hull_meV_per_atom": 0, "magnetic_order": "none"}, "run_times": {"this_property": ["r²SCAN single point with band energies, 5 runs (52 atoms, 12 k-points): from 26 s (bands at 24 k-points) to 5.0 min (bands at 320 k-points) on 16 vCPUs (AMD EPYC), summing to 14 min.", "BoltzTraP2, band interpolation and Boltzmann transport (52 atoms, 8 bands, 252 irreducible k-points): 3 s on 4 vCPUs (Intel Xeon).", "Together these used 3.7 vCPU-hours."]}}